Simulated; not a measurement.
{"formula": "BaZn(BO3)F", "space_group": "P-6", "property": "point defect", "of": {"defect": "O on F's site"}, "method": {"name": "HSE06 supercell at one k-point, with the atoms held where r²SCAN left them after a search in PBEsol, and corrected for its size", "program": "VASP 6.6.1, with our DFT code for the band gap and the permittivities, and pydefect 0.10.1 for the correction", "known_error": "This sort of defect wasn't checked systematically, but donors' levels deeper than 0.1 eV were 0.3 eV from measured ones on average, and anion vacancies' 0.5 eV; it binds localised holes less deeply than our study in r²SCAN, by up to 2 eV in the widest gaps."}, "notes": ["Charges from +3 to −1 were calculated, in a supercell of 56 atoms whose images lie 10.0 Å apart. There, at one mean-value k-point, away from Γ, VASP relaxed 20 defect structures with PBEsol, and then, with r²SCAN, the best at each charge that the defect held. A relaxation stops, often at its first step in the second functional, once it is predicted to gain under 4 meV more in the first or 8 meV in the second, and that gain is counted. One that runs out of steps may have up to 50 meV left. The size correction (after Kumagai and Oba) uses a static permittivity of 8.9 to 11.7 by axis.", "Only the nearest neighbours are listed, so longer bonds may be left out.", "The remaining notes are on the crystal's structure and ground state.", "The gap in r²SCAN is typically 20 to 30% too narrow, by our tests."], "caution": "Some of these results are doubtful; see the notes after them.", "structure": {"cell": {"a": 5.062, "c": 4.294}, "sites": [["Ba", "1a", 0, 0, 0], ["Zn", "1d", "1/3", "2/3", 0.5], ["B", "1f", "2/3", "1/3", 0.5], ["O", "3k", 0.3837, 0.074, 0.5], ["F", "1c", "1/3", "2/3", 0]], "relaxed_in": "r²SCAN", "starting_structure": "a measured one from the Crystallography Open Database"}, "values": {"host_band_gap_eV": 5.47, "stable_charges": [1, -1], "further_charges_may_be_stable": true, "transition_levels": [{"charges": "+1/-1", "above_valence_band_eV": 1.49, "below_conduction_band_eV": 3.98}]}, "ground_state": {"method": "r²SCAN", "program": "our DFT code", "energy_above_hull_meV_per_atom": 8, "magnetic_order": "none"}, "notes_on_the_results": {"notes": ["VASP then ran HSE06 on four of the defect's structures and on the perfect cell, with the atoms held. Those are the states that were stable in r²SCAN or might become so, and the hybrid hasn't tested any other charge. The valence-band top is the perfect cell's highest level, moved by r²SCAN's step from its k-point to the true top, and the gap of 5.5 eV is HSE06's by our DFT code.", "As the Fermi level rises through the gap, the defect's charge goes from +1 to −1. (+1/−1) lies 1.49 eV above the valence-band top and 3.98 eV below the conduction-band bottom. It takes more than one electron at once, but there the charge 0 lies 0.05 eV higher, so near that a negative U isn't shown.", "Counting from the valence-band top, the study from r²SCAN's energies, in the same gap, has (+1/0) unsettled at 0.85 eV; (0/−1) at 1.90 eV. That study's energy at a charge of 0 isn't plain r²SCAN's, whose self-interaction tends to spread a carrier. The trapped hole's energy is taken from its orbital, as calculated in the same structure without that carrier.", "At a charge of −1, it has 2 Zn at 1.96 Å and 3 Ba at 2.82 Å, where F had 2 Zn at 2.15 Å and 3 Ba at 2.92 Å. At a charge of +1, it has 1 O at 1.48 Å, 1 Zn at 1.95 Å and 2 Ba at 2.77 to 2.82 Å, where F had 2 Zn at 2.15 Å and 3 Ba at 2.92 Å (of which 1 Ba is now 4.10 Å away and 1 Zn is now 2.97 Å away), and lies 1.2 Å off the site, and one O atom has moved 0.9 Å off its site.", "At a charge of +1, HSE06 leaves a force of 0.9 eV/Å, net of any in the perfect cell, on an atom, so that state might gain up to some tenths of an eV by relaxing. With self-interaction taken out, the study in r²SCAN traps a hole 1.90 eV from the valence-band top, at a charge of 0. Methods can differ by half an eV or more on such a carrier, even on one structure.", "At a charge of −1 at least one starting structure didn't settle, or rearranged the whole cell, and is left out.", "HSE06 often makes so wide a gap too narrow, by a few tenths of an eV or, in the widest, by over 2 eV, so levels may lie further from one edge or both than is given, and one just inside the true gap may be missed."]}, "run_times": {"this_property": ["Our DFT code, r²SCAN single point (7 atoms, 150 k-points): 5 s on 4 vCPUs (Intel Xeon 6975P-C).", "Our DFT code, HSE06 single point with band energies (7 atoms, 80 k-points, bands at 3 k-points): 20 s on 16 vCPUs (AMD EPYC).", "Our DFT code, r²SCAN single point with band energies (7 atoms, 252 k-points, bands at 4 k-points): 7 s on 4 vCPUs (AMD EPYC).", "Our DFT code, r²SCAN DFPT Γ-point phonons, permittivity and Born charges with their ground state (7 atoms, 150 k-points, further k-points of its own for the field's response): 10 s on 16 vCPUs (AMD EPYC).", "pydefect, finite-size charge corrections, 31 runs: 2 to 5 s each on 4 vCPUs, summing to 91 s.", "Its runs, timed or not, include those on the perfect crystal, and the semilocal search for the defect's structures."]}}